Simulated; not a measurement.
{"formula": "V4Fe5Al", "space_group": "P4/mmm", "property": "magnetic ground state among collinear orders", "method": {"name": "r²SCAN", "program": "dft", "known_error": "On metals of V to Ni other than oxides and halides in our tests, it told rightly whether a magnet has a net moment or is an antiferromagnet in 82 of 96, made strong magnets' net moments 14% too large on average, and gave moments to 13 of 22 that have no magnetic order. Its competing phases and elements may have used any of our builds. Put on one zero, their energies agreed within 0.13 meV per atom in nine of ten, but about one magnetic run in fifty ended in another state."}, "notes": ["The moments are spins alone, and a site's is that within a sphere whose radius is about 0.4 of its atom's shortest bond.", "A label such as V1 counts that element's sites, in the structure's order.", "r²SCAN puts the magnetic metals Cr, Fe and Co too low in energy beside many of their compounds, so one that has been made can seem unstable, most of all where that element is among its competing phases.", "Plain r²SCAN's moments in the antiferromagnetic metals that we tested were about right where the measured ones are large, but 1 to 2 μB too high where those are about 2 μB or less. Plain r²SCAN also gives moments, small or large, to many metals that have no magnetic order."], "caution": "Some of these results are doubtful; see the notes after them.", "structure": {"cell": {"a": 2.911, "c": 14.496}, "sites": [["V", "2g", 0, 0, 0.1021], ["V", "2g", 0, 0, 0.3059], ["Fe", "1c", 0.5, 0.5, 0], ["Fe", "2h", 0.5, 0.5, 0.2029], ["Fe", "2h", 0.5, 0.5, 0.3966], ["Al", "1b", 0, 0, 0.5]], "relaxed_in": "r²SCAN", "starting_structure": "a calculated one from the Alexandria database"}, "values": {"magnetic_order": "antiferromagnetic", "kind_of_order_is_decided_in_this_method": true, "net_moment_μB_per_formula_unit": 0.0, "site_moments_μB": {"V1": [1.29, -1.29], "V2": [0.99, -0.99], "Fe1": [2.38, -2.38], "Fe2": [2.27, -2.27], "Fe3": [1.45, -1.45]}, "list_of_orders": [{"order": "the ground state's order (spins opposed in all of the Fe3–V2 pairs at 2.43 Å, all of the Fe1–V1 pairs at 2.52 Å, none of the Fe1–Fe1 pairs at 2.88 Å, none of the Fe1–Fe2 pairs at 2.96 Å and all of the Fe3–Fe3 pairs at 2.98 Å)", "energy_meV_per_magnetic_atom": -4.7}, {"order": "spins opposed in half of the Fe3–V2 pairs at 2.43 Å, all of the Fe1–V1 pairs at 2.52 Å, none of the Fe1–Fe1 pairs at 2.88 Å, none of the Fe1–Fe2 pairs at 2.96 Å and all of the Fe3–Fe3 pairs at 2.98 Å (0.4 to 1.1 μB on V and 0.3 to 2.2 μB on Fe)", "energy_meV_per_magnetic_atom": -0.8}, {"order": "spins opposed in all of the Fe3–V2 pairs at 2.43 Å, all of the Fe1–V1 pairs at 2.52 Å, none of the Fe1–Fe1 pairs at 2.88 Å, none of the Fe1–Fe2 pairs at 2.96 Å and none of the Fe3–Fe3 pairs at 2.98 Å (0.6 to 1.1 μB on V and 0.3 to 2.3 μB on Fe)", "energy_meV_per_magnetic_atom": 0}]}, "ground_state": {"method": "r²SCAN", "program": "dft", "energy_above_hull_meV_per_atom": 77}, "notes_on_the_results": {"notes": ["By their coarse meshes of k-points, the list's energies can be several meV off.", "Spins are opposed in all of the Fe3–V2 pairs at 2.44 Å and in all of the Fe2–V1 pairs at 2.52 Å. The spins form alternating (001) layers, 1.3 to 3.0 Å apart.", "This is the lowest state found from 64 collinear starts. The list's distances and energies, per V or Fe atom, are from rougher runs with fewer k-points, on the structure relaxed from parallel spins. With the two compared states relaxed and with the full k-points, this state lies 8.1 meV per V or Fe atom below the state that parallel spins led to. Some spins of a parallel start turned over by themselves, so there is no relaxed parallel state to compare with. The list leaves out further states, from +18.3 up."]}}